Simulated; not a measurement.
{"fragment": "SiH3Br", "formula": "SiH3Br", "face": "HfSi(210)", "about": "Part of a network of reactions for the thermal atomic layer deposition of HfSi on itself. The slab was cut from the crystal at rev-vdW-DF2's lattice (a = 6.878, b = 3.778, c = 5.234 Å), and is 6.0 Å thick, with its lowest 42% of atoms held and Si outermost. In rev-vdW-DF2 it had the lowest surface energy of 39 endings of 9 low-index faces that aren't polar, each in its smallest cell, at chemical potentials midway between those of the film's equilibria with its two neighbouring solids. In rev-vdW-DF2's tests of this slab with Cl, CO and an adatom, a finer k-mesh than the energies' moved an energy of adsorption by up to 0.004 eV (0.2%), a wider cell (where the site was the same) by 0.009 eV (0.5%), and more held layers by 0.07 eV (4.1%), where the percentages are of those energies' mean size.", "method": "Plane-wave PAW DFT. rev-vdW-DF2 made the structures and vibrations, from starts that learned potentials proposed, and r²SCAN+rVV10, optB88-vdW and RPBE are single points on those structures. optB88-vdW is close kin to rev-vdW-DF2, so their agreement shows little, and RPBE has no dispersion, so it binds large fragments too weakly. A star marks what is adsorbed. Each fragment is alone in its cell on a clean face, where a film that grows is crowded and rough. Energies are electronic, with no zero-point energy unless they say so. The slab is Hf24Si24, with its lowest 20 atoms held, in a cell of 1.07 nm² by 22.5 Å, with a dipole correction. Its k-mesh is 2×2 shifted for structures and 3×3 for energies, which are extrapolated from a Gaussian smearing of 0.2 eV. Each energy had a search for lower electronic states. rev-vdW-DF2's also tested for a magnet, and the other methods have spin only where it found one. Free molecules and solids were relaxed in rev-vdW-DF2 too, in cells and meshes of their own, and each method has one cutoff for them and the slab. Atoms count as bonded within 1.22 times the sum of their covalent radii plus 0.1 Å, and hollows of different stacking aren't told apart. Wavenumbers are with the slab held still, so by the reduced mass the stretch of a bond to one of its atoms is too low, by up to about half where that atom is much the lighter.", "search": "The learned potential PET-MAD relaxed 40 starts, which were made by bringing the free molecule down onto the face, and as that could put its centre on the slab, 24 more that were docked. It then tried 16 changes to the lowest. Another learned potential relaxed 96 more starts. DFT relaxed 5 of the proposed structures.", "known_errors": ["Against 9 binding energies of H, O and small molecules on Ru, Rh and Ir, derived from measurements, the mean absolute error was 0.33 eV (29% of the mean size) in rev-vdW-DF2, 0.49 (43%) in r²SCAN+rVV10, 0.33 (29%) in optB88-vdW and 0.29 (25%) in RPBE. In rev-vdW-DF2, all of them were too strong. RPBE's error is mostly that of NH₃ and two alkanes, which it binds too weakly or not at all. In rev-vdW-DF2, 7 differences between them of over 0.2 eV (0.61 on average) were 25% off, and 100% had the right sign. So rev-vdW-DF2 missed our pass mark (0.2 eV and 25%, with differences under 50% off and 85% right in sign). Trends between faces are barely tested. No measured case had a halogen, a precursor or a large ligand, or was on Mo or a compound.", "A random 75 early fragments were searched again, about three times as hard and from another seed. In rev-vdW-DF2 that found a state over 0.1 eV lower (3% of a mean formation energy) in 6 of them, by at most 0.8 eV. The larger ones among them had had about 50 to 65 starts on PET-MAD, where later ones have 112."], "first_starts_that_became_something_else_on_PET-MAD": {"SiH3* + Br*": 10, "SiH2Br* + H*": 1}, "adsorption_energy_eV": {"reaction": "SiH3Br(g) → SiH3Br*", "rev-vdW-DF2": -1.76, "r²SCAN+rVV10": -1.85, "optB88-vdW": -1.67, "RPBE": -0.82, "range": "1.03 eV, 68% of their mean size (0.18 eV without RPBE)", "signs": "agree"}, "formation_energy_eV": {"reaction": "SiH4(g) + HBr(g) → SiH3Br* + H2(g)", "rev-vdW-DF2": -2.5, "r²SCAN+rVV10": -2.62, "optB88-vdW": -2.43, "RPBE": -1.5, "range": "1.12 eV, 50% of their mean size (0.19 eV without RPBE)", "signs": "agree"}, "desorption": {"about": "Whole, by detailed balance with an ideal gas, assuming that every collision sticks with no barrier, on 15 sites a nm². It may react sooner. The adsorbate's atoms vibrate harmonically on a rigid slab, with imaginary modes and those under 50 cm⁻¹ raised to that, which understates the entropy of what is loosely bound.", "°C": [200, 300, 400], "rev-vdW-DF2_zero_point_change_on_adsorbing_eV": -0.01, "free_energy_of_adsorption_at_10_Pa_eV": {"rev-vdW-DF2": [-0.53, -0.28, -0.02], "r²SCAN+rVV10": [-0.61, -0.36, -0.11], "optB88-vdW": [-0.44, -0.19, 0.07], "RPBE": [0.41, 0.66, 0.91]}, "log10_rate_constant_per_s": {"rev-vdW-DF2": [-1.8, 1.4, 3.6], "r²SCAN+rVV10": [-2.7, 0.7, 3.0], "optB88-vdW": [-0.8, 2.2, 4.3], "RPBE": [8.2, 9.7, 10.7], "range": [10.9, 9.0, 7.7], "range_without_RPBE": [1.9, 1.5, 1.3]}}, "in_rev-vdW-DF2": {"bonded": "Si to 2 Hf and 1 Si; H to 1 Hf (×2); Br to 1 Hf", "bonds_to_the_slab_Å": {"Si1–Hf(s)": [2.65, 2.79], "Si1–Si(s)": [2.75], "H2–Hf(s)": [1.96], "H3–Hf(s)": [2.04], "Br5–Hf(s)": [2.83]}, "own_bonds_Å": {"Si1–H2": 1.64, "Si1–H3": 1.64, "Si1–H4": 1.49, "Si1–Br5": 2.58}, "bader_charge_e": -0.82, "bader_charges_e": {"Si1": 1.63, "H2": -0.6, "H3": -0.62, "H4": -0.62, "Br5": -0.61}, "work_function_eV": {"clean": 4.4, "with_it": 4.62}, "d_band_centre_of_the_bonded_atoms_when_clean_eV": 1.4, "largest_move_of_a_slab_atom_Å": 0.2, "wavenumbers_cm-1": "56 68 94 151 211 288 481 546 619 724 1222 1336 1363 1431 2162", "poses_and_their_eV_above_it_on_the_structures_mesh": [["Si to 2 Hf and 1 Si; H to 1 Hf (×2); Br to 1 Hf", 0.0], ["Si to 2 Hf; H to 1 Hf; Br to 1 Hf", 0.22], ["Si to 2 Hf and 1 Si; H to 1 Hf; Br to 1 Hf", 0.26], ["Si to 2 Hf and 1 Si; H to 1 Hf (×2)", 0.34]], "structure_Å": "Si1 0.00 0.00 1.51; H2 0.49 1.51 1.09; H3 -0.71 -1.48 1.54; H4 0.65 -0.04 2.85; Br5 -2.12 1.26 2.25; Hf(s) 0.43 1.16 -0.84; Hf(s) -0.22 -2.07 -0.35; Si(s) 2.14 -0.85 0.02; Hf(s) -2.60 2.50 -0.25"}, "doubts": ["Some of these results are doubtful; see the notes after them."], "notes_on_the_results": {"doubts": ["In DFT 1 of its 5 starts didn't stay whole, and the lowest of those became SiH3* + Br*, so this minimum may be a high and short-lived one, whose energy is no guide to how strongly the face binds it."]}, "run_times": ["a search for a fragment's poses with the learned potential PET-MAD (53 atoms): 265 s on 16 vCPUs (Intel Xeon).", "relaxations with a learned potential, and not DFT (53 atoms): 13 s on one shared H100.", "rev-vdW-DF2 relaxation of a slab, 6 runs (48 to 53 atoms): 38 to 191 s each on 16 vCPUs (AMD EPYC, Intel Xeon).", "rev-vdW-DF2 single point on a slab, with a search for lower electronic states, 3 runs (48 to 53 atoms): 25 to 248 s each on 16 vCPUs (Intel Xeon).", "r²SCAN+rVV10 single point on a slab, with a search for lower electronic states, 2 runs (48 to 53 atoms): 90 to 112 s each on 16 vCPUs (AMD EPYC).", "optB88-vdW single point on a slab, with a search for lower electronic states, 2 runs (48 to 53 atoms): 35 to 50 s each on 16 vCPUs (AMD EPYC).", "RPBE single point on a slab, with a search for lower electronic states, 2 runs (48 to 53 atoms): 24 to 26 s each on 16 vCPUs (AMD EPYC).", "rev-vdW-DF2 force constants of an adsorbate by finite differences in the DFT code (53 atoms): 290 s on 16 vCPUs (AMD EPYC)."]}